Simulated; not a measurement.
{"formula": "Sr3SnGe3", "space_group": "Cmcm", "property": "Bader charges", "method": {"name": "r²SCAN, with Bader's analysis of the density", "program": "our DFT code", "known_error": "In our tests on over 100 crystals, our DFT code's and VASP's mean charges of an element differed by 0.01 e in the median, and by about 0.3 e at most, in perchlorates, where our DFT code's match a calculation with all the electrons."}, "notes": ["Sites are numbered by element in the order of the structure's list, and are given only where an element's atoms differ by 0.05 e or more.", "A Bader charge is not an oxidation state: in a salt it's usually smaller, and in an alloy it also counts how the atoms share the space.", "Our own script averages the atoms' charges, and gives any maximum of the density on a bond between two like atoms of a non-metal or metalloid to those atoms.", "Electrons between the atoms, as in an electride, count as an atom's unless the density has a maximum there.", "The values leave out spin–orbit coupling."], "values": {"mean_charges_e": {"Sr": 1.33, "Sn": -0.57, "Ge": -1.14}, "charges_of_unlike_sites_e": {"Ge1": -1.19, "Ge2": -1.12}, "mean_basin_volumes_Å3": {"Sr": 20.9, "Sn": 35.6, "Ge": 32.6}}, "structure": {"cell": {"a": 4.687, "b": 11.395, "c": 14.68}, "sites": [["Sr", "4c", 0, 0.0033, 0.25], ["Sr", "8f", 0, 0.2938, 0.099], ["Sn", "4a", 0, 0, 0], ["Ge", "4c", 0, 0.7141, 0.25], ["Ge", "8f", 0, 0.415, 0.6072]], "relaxed_in": "r²SCAN", "starting_structure": "a calculated one from the Alexandria database"}, "ground_state": {"method": "r²SCAN", "program": "our DFT code", "energy_above_hull_meV_per_atom": 45, "magnetic_order": "none"}, "run_times": {"this_property": ["Our DFT code, r²SCAN single point with Bader charges (14 atoms, 288 k-points): 19 s on 16 vCPUs (AMD EPYC)."]}}